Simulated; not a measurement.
{"step": "CH3C(CH2)OH* → CH3C(CH)OH* + H*", "face": "Rh(211)", "about": "Part of a network of reactions for the thermal atomic layer deposition of Rh on itself. The slab was cut from the crystal at rev-vdW-DF2's lattice (a = 3.811 Å), and is 8.4 Å thick, with its lowest 50% of atoms held. It has (111) terraces three atoms wide, between (100) steps. In rev-vdW-DF2's tests of this slab with Cl, CO and an adatom, a finer k-mesh than the energies' moved an energy of adsorption by up to 0.02 eV (1.3%), a wider cell (where the site was the same) by 0.006 eV (0.4%), and more held layers by 0.03 eV (1.7%), where the percentages are of those energies' mean size. The clean slab has no moment in rev-vdW-DF2, but r²SCAN+rVV10 has a magnetic state that is 2 meV an atom lower, which isn't used.", "method": "Plane-wave PAW DFT in our DFT code. rev-vdW-DF2 made the structures and vibrations, from starts that learned potentials proposed, and r²SCAN+rVV10, optB88-vdW and RPBE are single points on those structures. optB88-vdW is close kin to rev-vdW-DF2, so their agreement shows little, and RPBE has no dispersion, so it binds large fragments too weakly. A star marks what is adsorbed. Each fragment is alone in its cell on a clean face, where a film that grows is crowded and rough. Energies are electronic, with no zero-point energy unless they say so. The slab is Rh72, with its lowest 36 atoms held, in a cell of 1.07 nm² by 25 Å, with a dipole correction. Its k-mesh is 2×2 shifted for structures and 3×3 for energies, which are extrapolated from a Gaussian smearing of 0.2 eV. Each energy had a search for lower electronic states. rev-vdW-DF2's also tested for a magnet, and the other methods have spin only where it found one. Wavenumbers are with the slab held still, so by the reduced mass the stretch of a bond to one of its atoms is too low, by up to about half where that atom is much the lighter. Reactants and products are each at their lowest found, and apart, from runs that aren't among those timed here. Free molecules and solids were relaxed in rev-vdW-DF2 too, in cells and meshes of their own, and each method has one cutoff for them and the slab. Atoms count as bonded within 1.22 times the sum of their covalent radii plus 0.1 Å, and hollows of different stacking aren't told apart.", "search": "The learned potential PET-MAD began 18 scans and 40 guesses with the bonds half made, and refined the lowest, which it also tried at 24 other places. Another learned potential climbed from 32 copies of the lowest tops. DFT tried 3 of the lowest paths, and a lower one may exist. Moves between sites and conformers are taken to be faster than the step. One calculator jumped between all these structures, which is the likely cause of any warning on its trajectory's energy.", "known_errors": ["Against 15 barriers of small molecules on Ru, Rh, Ir and NiAl, derived from measurements (three are those of functionals that match molecular beams, one of them RPBE), the mean absolute error was 0.41 eV (46% of the mean size) in rev-vdW-DF2, 0.50 (55%) in r²SCAN+rVV10, 0.35 (39%) in optB88-vdW and 0.16 (18%) in RPBE. On average rev-vdW-DF2 put the 7 from the gas 0.56 eV (77%) too low, the 5 splittings on the surface 0.29 eV (31%) too low and the 3 recombinations 0.28 eV (22%) too high. In rev-vdW-DF2, 29 differences between them of over 0.2 eV (0.87 on average) were 58% off, and 86% had the right sign. So rev-vdW-DF2 missed our pass mark (0.2 eV and 25%, with differences under 50% off and 85% right in sign). RPBE met it. Trends between faces are barely tested. No measured case had a halogen, a precursor or a large ligand, or was on Mo or a silicide.", "A random 162 steps were searched again on PET-MAD alone, about three times as hard and from another seed. In rev-vdW-DF2 its top was over 0.1 eV lower (about 14% of a typical barrier) in 24, and that much higher in 11. Only 10 of the lower ones were converged saddles that lead to the products, and those were at most 0.5 eV lower.", "As a test of the program alone, VASP made r²SCAN+rVV10 single points on the same structures for 1099 steps of smaller fragments without spin. Its barriers differed from our DFT code's by a mean 0.004 eV (0.6% of their mean size), and by at most 0.03."], "outcome": "The top is a saddle that was converged on DFT's forces, with a negative curvature along its mode. DFT relaxations from its two sides gave the structures before and after it. Those could stop at 0.05 eV/Å, so either may be a shelf and no true minimum.", "top_above_the_reactants_eV": {"rev-vdW-DF2": 0.44, "r²SCAN+rVV10": 0.47, "optB88-vdW": 0.51, "RPBE": 0.36, "range": "0.15 eV, 34% of their mean size (0.07 eV without RPBE)"}, "top_above_the_free_molecule_eV": {"rev-vdW-DF2": -1.35, "r²SCAN+rVV10": -1.62, "optB88-vdW": -1.28, "RPBE": -0.34, "range": "1.28 eV, 112% of their mean size (0.34 eV without RPBE)", "signs": "agree"}, "reaction_energy_eV": {"rev-vdW-DF2": -0.04, "r²SCAN+rVV10": -0.04, "optB88-vdW": 0.01, "RPBE": -0.15, "range": "0.16 eV, of values near zero (0.05 eV without RPBE)", "signs": "too near zero to tell"}, "rates": {"about": "By transition-state theory, at kT/h over the highest in free energy of the top and the two sides, with no tunnelling, diffusion or count of equivalent paths. Where two fragments meet, a constant is per site, and is to be multiplied by both coverages. The adsorbate's atoms vibrate harmonically on a rigid slab, with imaginary modes and those under 50 cm⁻¹ raised to that, which understates the entropy of what is loosely bound.", "°C": [200, 300, 400], "forward": {"rev-vdW-DF2_zero_point_change_to_the_top_eV": -0.16, "rev-vdW-DF2_prefactor_over_the_top_at_300_°C_per_s": "9.7e+12", "log10_rate_constant_per_s": {"rev-vdW-DF2": [9.9, 10.5, 10.9], "r²SCAN+rVV10": [9.5, 10.2, 10.7], "optB88-vdW": [9.1, 9.8, 10.4], "RPBE": [10.8, 11.2, 11.6], "range": [1.7, 1.4, 1.2], "range_without_RPBE": [0.8, 0.7, 0.5]}}, "backward": {"rev-vdW-DF2_zero_point_change_to_the_top_eV": -0.01, "rev-vdW-DF2_prefactor_over_the_top_at_300_°C_per_s": "3.9e+12", "log10_rate_constant_per_s": {"rev-vdW-DF2": [7.5, 8.4, 9.1], "r²SCAN+rVV10": [7.1, 8.1, 8.8], "optB88-vdW": [7.2, 8.2, 8.9], "RPBE": [7.2, 8.2, 8.9], "range": [0.4, 0.3, 0.3], "range_without_RPBE": [0.4, 0.3, 0.3]}}, "from_the_gas": {"about": "Of an ideal gas that is trapped at every collision, and then either leaves or takes this step, on 15 sites a nm².", "collisions_per_site_and_s_at_10_Pa": [11000.0, 9600.0, 8900.0], "log10_chance_per_collision": {"rev-vdW-DF2": [0.0, 0.0, 0.0], "r²SCAN+rVV10": [0.0, 0.0, 0.0], "optB88-vdW": [0.0, 0.0, 0.0], "RPBE": [-0.2, -0.7, -1.1], "range": [0.2, 0.7, 1.1], "range_without_RPBE": [0.0, 0.0, 0.0]}}}, "in_rev-vdW-DF2": {"apart": {"CH3C(CH2)OH*": "C to 1 Rh (×2); O to 1 Rh", "CH3C(CH)OH*": "C to 2 Rh; C to 1 Rh", "H*": "H to 2 Rh"}, "along_the_path": {"before": {"eV_against_the_top_on_the_structures_mesh": -0.37, "parting_C1–H2_Å": 1.14, "bonded": "C to 2 Rh; H to 1 Rh; C to 1 Rh"}, "top": {"eV_against_the_top_on_the_structures_mesh": 0.0, "parting_C1–H2_Å": 1.63, "bonded": "C to 2 Rh; H to 1 Rh; C to 1 Rh"}, "after": {"eV_against_the_top_on_the_structures_mesh": -0.5, "parting_C1–H2_Å": 2.78, "bonded": "C to 2 Rh; H to 2 Rh; C to 1 Rh"}}, "at_the_top": {"bonds_to_the_slab_Å": {"C1–Rh(s)": [2.05, 2.12], "H2–Rh(s)": [1.62], "C4–Rh(s)": [2.28]}, "own_bonds_Å": {"C1–C4": 1.42, "C4–C5": 1.5, "C4–O9": 1.36}, "bader_charge_e": -0.05, "bader_charges_e": {"C1": -0.21, "C4": 0.52, "C5": 0.04, "O9": -1.08}, "work_function_eV": {"clean": 5.15, "with_it": 4.67}, "d_band_centre_of_the_bonded_atoms_when_clean_eV": -1.6, "largest_move_of_a_slab_atom_Å": 0.13, "wavenumbers_cm-1": "788i 56 92 120 167 196 249 355 390 447 510 568 627 823 837 985 997 1059 1169 1300 1351 1388 1417 1445 1855 2928 2995 3012 3051 3306", "structure_Å": "C1 0.00 0.00 1.63; H2 1.48 -0.67 1.70; H3 -0.66 -0.71 2.15; C4 0.02 1.34 2.11; C5 -0.91 1.84 3.17; H6 -0.39 1.83 4.14; H7 -1.19 2.88 2.95; H8 -1.81 1.23 3.23; O9 1.10 2.15 1.96; H10 1.70 1.77 1.27; Rh(s) 1.19 -0.68 0.11; Rh(s) -0.96 1.06 0.07"}}, "notes": ["No barrier was sought between the gas and its adsorbed state."], "run_times": ["a search for a fragment's poses with the learned potential PET-MAD (82 atoms): 836 s on 16 vCPUs (Intel Xeon).", "a search for a step's saddles with the learned potential PET-MAD (82 atoms): 1,033 s on 16 vCPUs (AMD EPYC).", "rev-vdW-DF2 search for a saddle and its ends in our DFT code, with the learned potential PET-MAD choosing the steps (82 atoms): 1,412 s on 16 vCPUs (AMD EPYC).", "rev-vdW-DF2 relaxation of a slab in our DFT code (72 atoms): 34 s on 16 vCPUs (AMD EPYC).", "rev-vdW-DF2 single point on a slab in our DFT code, with a search for lower electronic states, 3 runs (72 to 82 atoms): 25 to 363 s each on 16 vCPUs (AMD EPYC).", "r²SCAN+rVV10 single point on a slab in our DFT code, with a search for lower electronic states, 2 runs (72 to 82 atoms): 122 to 173 s each on 16 vCPUs (AMD EPYC).", "optB88-vdW single point on a slab in our DFT code, with a search for lower electronic states, 2 runs (72 to 82 atoms): 38 to 57 s each on 16 vCPUs (AMD EPYC).", "RPBE single point on a slab in our DFT code, with a search for lower electronic states, 2 runs (72 to 82 atoms): 29 to 48 s each on 16 vCPUs (AMD EPYC).", "searches for saddles and their ends with a learned potential, and not DFT (82 atoms): 6 s on one shared H100.", "rev-vdW-DF2 force constants of an adsorbate by finite differences in our DFT code, 2 runs (82 atoms): 480 to 555 s each on 16 vCPUs (AMD EPYC)."]}